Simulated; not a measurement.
{"formula": "TbNbO4", "space_group": "C2/c", "property": "band gap", "method": {"name": "HSE06, without phonons or spin–orbit coupling", "program": "our DFT code"}, "notes": ["Real 4f levels can lie within the gap, and absorb light below it.", "Coordinates of k are in the reciprocal axes of the conventional cell.", "The remaining notes are on the crystal's structure and ground state.", "Tb is calculated as trivalent, with its 4f electrons held in the core, so their moment and levels are left out. Its PAW file is pslibrary's, regenerated with an added f projector that was set by agreement with VASP."], "structure": {"cell": {"a": 7.106, "b": 11.018, "c": 5.104, "beta": 131.81}, "sites": [["Tb", "4e", 0, 0.1284, 0.25], ["Nb", "4e", 0, 0.6081, 0.25], ["O", "8f", 0.1593, 0.2898, 0.6612], ["O", "8f", 0.2466, 0.4675, 0.1997]], "relaxed_in": "r²SCAN", "starting_structure": "a calculated one from the Materials Project"}, "values": {"band_gap_eV": 5.24, "gap_type": "indirect", "valence_top_at": "Γ", "conduction_bottom_at": "zone-boundary point k = (0, 1, 0)", "least_direct_gap_eV": 5.37, "least_direct_gap_at": "zone-boundary point k = (0, 1, 0)"}, "ground_state": {"method": "r²SCAN", "program": "our DFT code", "energy_above_hull_meV_per_atom": 0, "band_gap_eV": 4.16, "magnetic_order_without_4f_moments": "none"}, "notes_on_the_results": {"on_the_method": {"known_error": "In our tests on 35 oxides of early transition metals to which it gave over 4 eV, HSE06's gap was always wider than the measured one, mostly an edge of absorption, by 1.0 eV on average."}}, "run_times": {"this_property": ["Our DFT code, HSE06 single point with band energies (12 atoms, 45 k-points, bands at 10 k-points): 68 s on 16 vCPUs (AMD EPYC)."]}}